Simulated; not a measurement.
{"formula": "Mg4IrAg3", "space_group": "P4/mmm", "property": "electric field gradients and quadrupole couplings", "method": {"name": "r²SCAN", "program": "dft", "known_error": "These runs use's own PAW data, which differ from the ground state's."}, "notes": ["The gradients are for atoms at rest. Vzz is the tensor's principal value of largest size. A coupling is the size of eQVzz/h, for the isotope's tabulated quadrupole moment Q (Stone, IAEA, INDC(NDS)-0833, 2021). A site's number counts its element's sites in the structure's order.", "Spin–orbit coupling is left out, which can move the gradients at and beside Ir. In our tests it moved some heavy elements' by next to nothing, and Bi's in Bi₂Se₃ by over half."], "caution": "Some of these results are doubtful; see the notes after them.", "structure": {"cell": {"a": 3.212, "c": 13.252}, "sites": [["Mg", "2g", 0, 0, 0.1083], ["Mg", "2g", 0, 0, 0.3702], ["Ir", "1c", 0.5, 0.5, 0], ["Ag", "1d", 0.5, 0.5, 0.5], ["Ag", "2h", 0.5, 0.5, 0.2389]], "relaxed_in": "r²SCAN", "starting_structure": "a calculated one from the Alexandria database"}, "values": {"sites": {"Mg1": {"Vzz_1e21_V_per_m2": 0.58, "asymmetry": 0.0, "isotope": "25Mg", "quadrupole_coupling_size_MHz": 2.8, "highest_NQR_line_MHz": 0.841}, "Mg2": {"Vzz_1e21_V_per_m2": -0.07, "asymmetry": 0.0, "isotope": "25Mg", "quadrupole_coupling_size_MHz": 0.327, "highest_NQR_line_MHz": 0.098}, "Ir": {"Vzz_1e21_V_per_m2": 8.8, "asymmetry": 0.0, "Vzz_axis": "along c", "isotope": "191Ir", "quadrupole_coupling_size_MHz": 174, "highest_NQR_line_MHz": 86.8}, "Ag1": {"Vzz_1e21_V_per_m2": 2.69, "asymmetry": 0.0}, "Ag2": {"Vzz_1e21_V_per_m2": -2.86, "asymmetry": 0.0}}}, "ground_state": {"method": "r²SCAN", "program": "dft", "energy_above_hull_meV_per_atom": 0, "magnetic_order": "none"}, "notes_on_the_results": {"notes": ["By Löwdin's projections in the DFT code, Ir's d orbitals hold 8.67 electrons, and dxy + dx²−y² − (dxz + dyz)/2 − dz² is −0.10, with z along the axis of Vzz. These counts move charge from anions to cations, so they compare only between sites with like neighbours, and to about 0.03 electron. A positive imbalance makes Vzz more positive, but uneven p orbitals, which aren't counted, often outweigh it.", "The gradient at Ir is less sure than the known error says.", "At Mg1, Mg2, Ag1 and Ag2, a coarser mesh of k-points may change the gradient by up to a quarter, or by 0.04 × 10²¹ V/m² where it is small."]}, "run_times": {"this_property": ["r²SCAN single point with electric field gradients (8 atoms, 2,888 k-points): 48 s on 4 vCPUs (Intel Xeon).", "r²SCAN single point with electric field gradients on a coarser k-mesh as a check (8 atoms, 1,350 k-points): 39 s on 4 vCPUs (Intel Xeon).", "r²SCAN single point (8 atoms, 676 k-points): 20 s on 4 vCPUs (AMD EPYC).", "Together these used 7.1 vCPU-minutes."]}}